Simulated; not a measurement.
{"formula": "SrTiVO5", "space_group": "C2/c", "property": "refractive index and optical absorption", "method": {"name": "r²SCAN+U by independent particles, moved to HSE06's gap, without excitons, local fields, phonons or spin–orbit coupling", "program": "dft", "known_error": "We have no test on magnets, and in our tests on 54 other crystals with direct gaps over 1.2 eV, it missed the refractive index measured below the gap by 3% on average."}, "notes": ["HSE06 can hold up moments and open a false gap in a compound that is really a metal, as many with one d electron or a mixed valence are.", "The onsets share the error of HSE06's gap. In our tests on seven magnetic oxides of Ti or V, HSE06's gap was 0.9 to 2.2 eV wider than the measured one.", "The remaining notes are on the crystal's structure and ground state.", "r²SCAN+U can choose the wrong magnetic order, or give one to a crystal that really has none.", "A U can give moments to a compound with one d electron that really has none, as it does the metal SrVO₃, and VO₂, whose ions really pair."], "caution": "Some of these results are doubtful; see the notes after them.", "structure": {"cell": {"a": 6.699, "b": 9.246, "c": 7.217, "beta": 111.82}, "sites": [["Sr", "4e", 0, 0.3263, 0.25], ["Ti", "4a", 0, 0, 0], ["V", "4e", 0, 0.6814, 0.25], ["O", "4e", 0, 0.0593, 0.25], ["O", "8f", 0.0923, 0.2007, 0.6007], ["O", "8f", 0.187, 0.4391, 0.919]], "relaxed_in": "r²SCAN+U (U = 1.4 eV on Ti and 1 eV on V)", "starting_structure": "a calculated one from the Alexandria database"}, "values": {"refractive_index_at_long_wavelengths": 2.15, "electronic_permittivity": 4.61, "refractive_index_at_589_nm": 2.35, "refractive_index_at_589_nm_by_polarisation": {"nearly perpendicular to the bc plane": 2.23, "along b": 2.37, "at 8° from c": 2.43}, "birefringence_at_long_wavelengths": 0.125, "birefringence_at_589_nm": 0.204, "abbe_number": null, "onset_of_direct_absorption_at_1_per_μm_eV": 2.13, "onset_above_band_gap_eV": 0.4, "onset_of_direct_absorption_at_10_per_μm_eV": 3.58, "direct_absorption_at_589_nm_per_μm": 0.73, "efficiency_of_an_ideal_solar_cell_0.5_μm_thick_by_direct_absorption_percent": 15.7}, "ground_state": {"method": "r²SCAN+U", "program": "dft", "energy_above_hull_meV_per_atom": 53, "magnetic_order": "ferromagnetic", "kind_of_order_is_decided_in_this_method": false}, "notes_on_the_results": {"notes": ["Every transition is moved up by 1.42 eV, which makes the least direct gap 1.88 eV, as in HSE06. The band gap in HSE06 is 1.74 eV, and without phonons nothing is absorbed between the two.", "The transition across r²SCAN+U's least direct gap, at Γ, is forbidden or nearly so: its Kane energy 2|p|²/m is under 0.01 eV. No transition at that point up to 3.0 eV higher has a mean Kane energy of 1 eV.", "Some polarisation reaches 1 per μm at 2.08 eV, and at 2.31 eV all of them do, a spread of 0.23 eV. The first polarisation lies at 20° from c and the last nearly perpendicular to the bc plane, 64° apart.", "Up to 9 eV, the mean ε₂, smoothed by 0.1 eV, has peaks of 1.1 at 3.0 eV, 1.4 at 3.7 eV, 6.4 at 5.6 eV and 5.2 at 7.3 eV.", "Light of 589 nm lies above the direct gap, so the index there is the real part of a complex one, which we haven't tested and which can change fast with the wavelength. The mean index doesn't rise from 656 nm to 486, where it is 2.27 and 2.26, so it has no Abbe number.", "Sunlight (AM1.5G) offers 21.5 mA/cm² above the band gap of 1.74 eV, of which a film 500 nm thick on a mirror, with no reflection at its front, absorbs 12.0 by direct transitions. With only the radiative loss of a perfect absorber with that gap, a film's efficiency would be 15.7%. That is as uncertain as the absorption near the edge.", "The shift exceeds the gap that it corrects, so the strength of the absorption near the edge is uncertain. Where that absorption is strong, the index is uncertain too, even at long wavelengths. In a magnet one shift for all transitions is crude, and those within an ion's own shell, which colour many such crystals, are missing.", "The remaining notes are on the crystal's structure and ground state.", "The magnetic order is undecided, since the lowest states are too close to rank with confidence.", "The gap depends on the order: in r²SCAN+U and on the same k-points, another state, with opposed spins and no net moment, has a gap that is 0.39 eV wider."]}, "run_times": {"this_property": ["HSE06 single point with band energies (16 atoms, 45 k-points, bands at 5 k-points, spin-polarised): 35 s on 16 vCPUs (AMD EPYC).", "r²SCAN+U single point with independent-particle optics (16 atoms, 192 k-points, 96-point k-mesh for the optics, 142 bands, k·p interpolation between the k-points, spin-polarised): 50 s on 16 vCPUs (AMD EPYC).", "r²SCAN+U single point with independent-particle optics (16 atoms, 192 k-points, 1 k-point for the optics, 49 empty bands, spin-polarised): 34 s on 16 vCPUs (AMD EPYC).", "Together these used 32 vCPU-minutes."]}}